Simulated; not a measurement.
{"formula": "Ca3BiP", "space_group": "C2/c", "property": "electric field gradients and quadrupole couplings", "method": {"name": "r²SCAN+rVV10", "program": "dft", "known_error": "In our tests on 74 crystals, 83 quadrupole couplings of various elements lay typically 10% from the measured ones, and within 25% four times in five, though small ones can be far off."}, "notes": ["The gradients are for atoms at rest. Vzz is the tensor's principal value of largest size. A coupling is the size of eQVzz/h, for the isotope's tabulated quadrupole moment Q (Stone, IAEA, INDC(NDS)-0833, 2021, and for Bi arXiv:2503.19488). A site's number counts its element's sites in the structure's order. The gradients are calculated with harder PAW data than usual, which can change the gradients at elements other than Bi by about a tenth.", "Spin–orbit coupling is left out, which can move the gradients at and beside Bi. In our tests it moved some heavy elements' by next to nothing, and Bi's in Bi₂Se₃ by over half.", "The remaining notes are on the crystal's structure and ground state.", "Without spin–orbit coupling, the gap in r²SCAN+rVV10 of a compound of Pb, Bi or Po can be far wider than the real one, as it is in PbTe and Bi₂Te₃.", "With spin–orbit coupling a gap in r²SCAN+rVV10 is usually too narrow, so it needn't be nearer the real one than the gap without."], "caution": "Some of these results are doubtful; see the notes after them.", "structure": {"cell": {"a": 13.306, "b": 7.585, "c": 13.103, "beta": 109.11}, "sites": [["Ca", "8f", 0.0771, 0.2338, 0.0764], ["Ca", "8f", 0.1493, 0.4703, 0.8309], ["Ca", "8f", 0.1596, 0.0326, 0.3642], ["Bi", "8f", 0.1328, 0.2096, 0.6295], ["P", "4c", 0.25, 0.25, 0], ["P", "4e", 0, 0.2682, 0.25]], "relaxed_in": "r²SCAN+rVV10", "starting_structure": "a calculated one from the Alexandria database"}, "values": {"sites": {"Ca1": {"Vzz_1e21_V_per_m2": -5.31, "asymmetry": 0.43, "isotope": "43Ca", "quadrupole_coupling_size_MHz": 5.24, "highest_NQR_line_MHz": 1.1}, "Ca2": {"Vzz_1e21_V_per_m2": -5.68, "asymmetry": 0.2, "isotope": "43Ca", "quadrupole_coupling_size_MHz": 5.61, "highest_NQR_line_MHz": 1.2}, "Ca3": {"Vzz_1e21_V_per_m2": -5.74, "asymmetry": 0.04, "isotope": "43Ca", "quadrupole_coupling_size_MHz": 5.66, "highest_NQR_line_MHz": 1.21}, "Bi": {"Vzz_1e21_V_per_m2": 8.51, "asymmetry": 0.74, "Vzz_axis": "at 76° to its shortest bond (to Ca)", "isotope": "209Bi", "quadrupole_coupling_size_MHz": 86.8, "highest_NQR_line_MHz": 13.8}, "P1": {"Vzz_1e21_V_per_m2": -1.31, "asymmetry": 0.83}, "P2": {"Vzz_1e21_V_per_m2": 0.57, "asymmetry": 0.32}}}, "ground_state": {"method": "r²SCAN+rVV10", "program": "dft", "energy_above_hull_meV_per_atom": 23, "magnetic_order": "none"}, "notes_on_the_results": {"notes": ["By Löwdin's projections, Bi's p orbital along the axis of Vzz holds 1.42 electrons, and the two across it 1.43 each on average. These counts move charge from anions to cations, so they compare only between sites with like neighbours, and to about 0.03 electron. In our tests an imbalance of under 0.2 electron followed the gradient poorly.", "Where the asymmetry is near 1, Vzz's sign and axis say little.", "The remaining notes are on the crystal's structure and ground state.", "The crystal lies 23 meV per atom above another structure of this formula, one from OQMD in space group Pnma."]}, "run_times": {"this_property": ["r²SCAN+rVV10 single point with electric field gradients (20 atoms, 64 k-points, 800 eV cutoff): 49 s on 16 vCPUs (Intel Xeon).", "r²SCAN+rVV10 single point (20 atoms, 64 k-points): 13 s on 16 vCPUs (AMD EPYC).", "Together these used 17 vCPU-minutes."]}}